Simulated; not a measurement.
{"formula": "BaSnS2", "space_group": "Pmc2_1", "property": "Bader charges", "method": {"name": "r²SCAN+rVV10, with Bader's analysis of the density", "program": "our DFT code", "known_error": "In our tests on over 100 crystals, our DFT code's and VASP's mean charges of an element differed by 0.01 e in the median, and by about 0.3 e at most, in perchlorates, where our DFT code's match a calculation with all the electrons."}, "notes": ["Sites are numbered by element in the order of the structure's list, and are given only where an element's atoms differ by 0.05 e or more.", "A Bader charge is not an oxidation state: in a salt it's usually smaller, and in an alloy it also counts how the atoms share the space.", "Our own script averages the atoms' charges, and gives any maximum of the density on a bond between two like atoms of a non-metal or metalloid to those atoms.", "The values leave out spin–orbit coupling."], "caution": "The crystal's structure or ground state is in some doubt; see the notes after the results.", "values": {"mean_charges_e": {"Ba": 1.45, "Sn": 0.91, "S": -1.18}, "charges_of_unlike_sites_e": {"S1": -1.14, "S2": -1.22}, "mean_basin_volumes_Å3": {"Ba": 25.6, "Sn": 25.1, "S": 30.4}}, "structure": {"cell": {"a": 4.35, "b": 4.349, "c": 11.775}, "sites": [["Ba", "2a", 0, 0.1915, 0], ["Sn", "2b", 0.5, 0.3751, 0.2358], ["S", "2a", 0, 0.2635, 0.7247], ["S", "2b", 0.5, 0.3103, 0.4439]], "relaxed_in": "r²SCAN+rVV10", "starting_structure": "a calculated one from the Open Quantum Materials Database"}, "ground_state": {"method": "r²SCAN+rVV10", "program": "our DFT code", "energy_above_hull_meV_per_atom": 9, "magnetic_order": "none"}, "notes_on_the_results": {"notes": ["The remaining notes are on the crystal's structure and ground state.", "The crystal lies 9 meV per atom above another structure of this formula, a measured one (COD 2106986) in space group P2_1/c.", "At its size, the gap in r²SCAN+rVV10 is typically 20 to 40% too narrow, by our tests, and can be under half the real one."]}, "run_times": {"this_property": ["Our DFT code, r²SCAN+rVV10 single point with Bader charges (8 atoms, 196 k-points): 36 s on 4 vCPUs (Intel Xeon)."]}}